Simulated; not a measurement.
{"material": "amorphous Ni₆₀Nb₃₁Mo₉", "nominal_atomic_percent": {"Mo": 9.0, "Nb": 31.0, "Ni": 60.0}, "how_its_cells_were_made": "The learned potential PET-MAD-S 1.6 cooled 6 melts of about 100 atoms (starting temperature 1800 to 2300 K) at 14 to 18 K/ps, with its pressure corrected to DFT's, to 45% of their starting temperature, and then to 300 K in a few ps. VASP, in r²SCAN at one k-point, without spin, then relaxed each glass's atoms and volume at 0 K. So fast a quench leaves more disorder than a real glass has, and the composition may really crystallise or unmix.", "cells": 6, "density": {"method": "The volume that VASP's r²SCAN gave after the learned potential's quench.", "known_error": "Against 31 measured amorphous metals it was 3% high on average, and its root-mean-square error in a change was 9%.", "g_per_cm3": 9.04}, "resistivity": {"method": "Calculated by the Kubo–Greenwood formula, in r²SCAN without spin, by our plane-wave PAW DFT code, at 500 eV on a shifted 3×3×3 mesh. The formula's delta function is broadened to a half-width of 0.1 eV at 1/e of its height. The cells' conductivities are averaged over the axes and then over the cells. The structure is VASP's relaxed one, with no thermal motion, so the temperature enters only by the Fermi function. Spin–orbit coupling, localisation beyond the cell, and a real sample's impurities, voids and surfaces are left out.", "known_error": "It narrowly missed our bar on 93 measured amorphous metals with under 40% of Mn, Fe and Co. It was about 10% low on average, and the root-mean-square error of the logarithm was 26% (32% among films), against 53% for one constant. By a split made afterwards, the 71 that are based on transition metals give 21% against 28%, with 83% of clearly different pairs in the right order, where our bar is 85%. All ten that measure over 300 µΩ cm came out at 0.4 to 0.7 of that. Only one of the 93 held nitrogen, and none was a boride or phosphide of an early transition metal.", "numerical_tests": "In tests on other cells, a 4×4×4 mesh moved seven resistivities by −2 to +7%. In PBEsol, 200 atoms moved three glasses' by about 1%, and raised a better conductor's by 19%. Our own sum on VASP's matrix elements agreed within 3% in three cells, in r²SCAN and PBEsol.", "cautions": ["Some of these results are doubtful; see the notes after them."], "at_300_k_microohm_cm": 145.0, "its_standard_error_over_the_cells": 3.0, "by_cell_microohm_cm": {"1": 133.0, "2": 143.0, "3": 155.0, "4": 149.0, "5": 150.0, "6": 143.0}, "at_other_broadenings_microohm_cm": {"0.05 eV": 150.0, "0.2 eV": 140.0, "0.4 eV": 136.0}, "notes_on_the_results": {"cautions": ["In cells 3, 4 and 5, the program found no broadening at which the conductivity is level at 300 K.", "Among the checked alloys that were calculated at 100 to 200 µΩ cm, one constant did as well as this method (22%), so a small difference from another such alloy may not be real."]}}, "thermal_conductivity": {"method": "The electrons' part is from the same Kubo–Greenwood sums, in r²SCAN without spin, by our plane-wave PAW DFT code. The vibrations' part is by the harmonic theory of Allen and Feldman, in r²SCAN without spin, by our plane-wave PAW DFT code. That relaxed the atoms of cells 1 and 2 again, and found the force constants by perturbation theory, at 500 eV and Γ with the levels smeared by 0.2 eV. They were interpolated to 4×4×4 wavevectors, and the theory's delta function was given a standard deviation of 0.58 to 0.59 meV. The structure is frozen at every temperature. Anharmonicity and the long free paths of sound waves are left out.", "known_error": "It failed our check on 17 totals from laboratories, with a root-mean-square error of the logarithm of 44%, against 42% for a guess from one resistivity for all. Without one paper's three Fe–Sn films, whose values are indirect, those are 27 and 39%. By a split made afterwards, the seven non-magnetic ones, all bulk glasses of Zr or Pd, give 9 and 15%, but are too few to judge by. The electrons' part has the resistivity's error. In five non-magnetic glasses the vibrations' part was 0.4 to 0.8 of what the measured total leaves after the Wiedemann–Franz law. Only room temperature was compared.", "total_at_300_k_w_per_m_k": 5.99, "electrons_part_at_300_k_w_per_m_k": 5.15, "their_lorenz_number_v2_per_k2": 2.49e-08, "vibrations_part_at_300_k_w_per_m_k": 0.84, "total_by_temperature_w_per_m_k": {"100 K": 2.29, "150 K": 3.27, "200 K": 4.19, "250 K": 5.09, "300 K": 5.99, "400 K": 7.77, "500 K": 9.56, "600 K": 11.4}}, "thermopower": {"method": "The same Kubo–Greenwood sums, in r²SCAN without spin, by our plane-wave PAW DFT code.", "known_error": "It isn't converged in the mesh or the broadening, and halving or doubling that flipped its sign in about a third of 270 alloys. In three papers' nine glasses, eight of them based on Ca or Ga, its sign was right, and its root-mean-square error was 4 µV/K, against 6 for guessing zero. It didn't follow their changes with composition.", "at_300_k_microvolt_per_k": 1.9, "its_standard_error_over_the_cells": 0.9, "at_other_broadenings_microvolt_per_k": {"0.05 eV": 3.2, "0.2 eV": 1.1}}, "density_of_states": {"method": "Our sums over the same levels, in r²SCAN without spin, by our plane-wave PAW DFT code, each broadened by exp(−x²/s²) with s = 0.15 eV, and counting both spins.", "known_error": "It wasn't checked against measurements. A measured Sommerfeld coefficient is larger than the bare one, by the electrons' coupling to vibrations and spins.", "at_the_fermi_level_per_ev_and_atom": 0.86, "bare_sommerfeld_coefficient_mj_per_k2_and_mole_of_atoms": 2.0, "by_depth_below_the_fermi_level_per_ev_and_atom": {"0.5 eV": 1.09, "1 eV": 1.52, "1.5 eV": 1.98, "2 eV": 1.96, "2.5 eV": 2.01, "3 eV": 2.01, "3.5 eV": 1.63, "4 eV": 1.2, "4.5 eV": 0.93, "5 eV": 0.59, "5.5 eV": 0.29, "6 eV": 0.16, "6.5 eV": 0.14, "7 eV": 0.1, "7.5 eV": 0.08, "8 eV": 0.06}}, "thermodynamics": {"method": "Our harmonic sums over the modes of cells 1 and 2, in r²SCAN without spin, by our plane-wave PAW DFT code, at constant volume and with no part for electrons or spins.", "known_error": "They weren't checked against measurements. They leave out anharmonicity, expansion, the glass transition and the configurational entropy.", "heat_capacity_j_per_g_k": {"100 K": 0.205, "150 K": 0.266, "200 K": 0.296, "250 K": 0.311, "300 K": 0.32, "400 K": 0.33, "500 K": 0.335, "600 K": 0.337}, "vibrational_entropy_at_300_k_j_per_k_and_mole_of_atoms": 32.0, "zero_point_energy_mev_per_atom": 33.3}, "run_times": ["r²SCAN ground state and Kubo–Greenwood sums in our DFT code, 6 runs (98 to 102 atoms): 257 to 308 s each on 16 vCPUs (AMD EPYC).", "r²SCAN relaxation, perturbation theory and Allen–Feldman sums in our DFT code, 2 runs (98 to 102 atoms): 831 to 1,051 s each on 16 vCPUs (AMD EPYC)."]}